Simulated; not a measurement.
{"formula": "Li2SrPH", "space_group": "Cmcm", "property": "band gap", "method": {"name": "HSE06, without phonons or spin–orbit coupling, but for the values that name the coupling", "program": "dft", "known_error": "In our tests on 150 semiconductors to which it gave 1 to 4 eV, HSE06 missed the measured gap by 0.3 eV on average, and was up to about 1 eV too narrow in ionic ones."}, "notes": ["HSE06's band edges were sought on its k-mesh, at points where the ground state's bands lie at or near their edges, and where its own levels pointed to a narrower gap. So a place that symmetry doesn't fix is usually taken from those bands, and is only rough.", "Coordinates of k are in the reciprocal axes of the conventional cell."], "values": {"band_gap_eV": 2.13, "gap_type": "indirect", "valence_top_at": "zone-boundary point k = (0, 1, 0)", "conduction_bottom_at": "near k = (0.41, 0, 0)", "least_direct_gap_eV": 2.46, "least_direct_gap_at": "Γ", "band_gap_with_spin_orbit_eV": 2.12}, "structure": {"cell": {"a": 4.125, "b": 10.953, "c": 7.186}, "sites": [["Li", "8f", 0, 0.1699, 0.0634], ["Sr", "4c", 0, 0.4362, 0.25], ["P", "4c", 0, 0.7172, 0.25], ["H", "4a", 0, 0, 0]], "relaxed_in": "r²SCAN", "starting_structure": "a calculated one from the Alexandria database"}, "ground_state": {"method": "r²SCAN", "program": "dft", "energy_above_hull_meV_per_atom": 11, "band_gap_eV": 1.83, "magnetic_order": "none"}, "notes_on_the_results": {"notes": ["The gap with spin–orbit coupling is HSE06's, less the 0.01 eV that the coupling takes from the gap in r²SCAN on this structure."]}, "run_times": {"this_property": ["HSE06 single point with band energies (10 atoms, 108 k-points, bands at 3 k-points): 18 s on 16 vCPUs (Intel Xeon).", "r²SCAN+SOC single point with band energies (10 atoms, 72 k-points, with a search for the band edges over many further k-points): 8 s on 16 vCPUs (Intel Xeon).", "Together these used 6.9 vCPU-minutes.", "Of these, the runs added for a study of the band edges with spin–orbit coupling (methods run: r²SCAN+SOC) used 2.1 vCPU-minutes.", "A calculation may also rest on runs that weren't added for it."]}}